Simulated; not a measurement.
{"formula": "CsK3Zn2Sn2", "space_group": "Pm", "property": "refractive index and optical absorption", "method": {"name": "r²SCAN by independent particles, moved to HSE06's gap, without excitons, local fields, phonons or spin–orbit coupling", "program": "dft", "known_error": "In our tests on 54 crystals with direct gaps over 1.2 eV, it missed the refractive index measured below the gap by 3% on average, while Abbe numbers were about a quarter too high, and absorption near the edge was often only half the measured."}, "values": {"refractive_index_at_long_wavelengths": 3.11, "electronic_permittivity": 9.66, "refractive_index_at_589_nm": 4.05, "refractive_index_at_589_nm_by_polarisation": {"at 30° from a": 3.14, "along b": 4.21, "at 48° from c": 4.67}, "birefringence_at_long_wavelengths": 0.643, "birefringence_at_589_nm": 1.528, "abbe_number": null, "onset_of_direct_absorption_at_1_per_μm_eV": 0.9, "onset_above_band_gap_eV": 0.22, "onset_of_direct_absorption_at_10_per_μm_eV": 1.74, "direct_absorption_at_589_nm_per_μm": 38, "efficiency_of_an_ideal_solar_cell_0.5_μm_thick_by_direct_absorption_percent": 18.1}, "structure": {"cell": {"a": 6.631, "b": 6.468, "c": 7.378, "beta": 107.6}, "sites": [["Cs", "1a", 0, 0, 0], ["K", "1a", 0.3463, 0, 0.6751], ["K", "1b", 0.0871, 0.5, 0.345], ["K", "1b", 0.7411, 0.5, 0.6715], ["Zn", "2c", 0.5523, 0.2518, 0.177], ["Sn", "1a", 0.7634, 0, 0.4371], ["Sn", "1b", 0.327, 0.5, 0.9213]], "relaxed_in": "r²SCAN", "starting_structure": "a calculated one from the Open Quantum Materials Database"}, "ground_state": {"method": "r²SCAN", "program": "dft", "energy_above_hull_meV_per_atom": 13, "magnetic_order": "none"}, "notes_on_the_results": {"notes": ["Every transition is moved up by 0.19 eV, which makes the least direct gap 0.83 eV, as in HSE06. The band gap in HSE06 is 0.67 eV, and without phonons nothing is absorbed between the two.", "The transition across r²SCAN's least direct gap, at Γ, is weak: its Kane energy 2|p|²/m is 0.13 eV, as a mean over polarisations. The first transition at that point whose mean Kane energy is 1 eV or more lies 1.11 eV higher.", "Some polarisation reaches 1 per μm at 0.84 eV, and at 1.13 eV all of them do, a spread of 0.29 eV. The first polarisation lies at 18° from c and the last along b, 90° apart.", "Up to 8 eV, the mean ε₂, smoothed by 0.1 eV, has peaks of 17 at 2.6 eV and 4.9 at 4.9 eV.", "Light of 589 nm lies above the direct gap, so the index there is the real part of a complex one, which we haven't tested and which can change fast with the wavelength. The mean index doesn't rise from 656 nm to 486, where it is 4.42 and 3.41, so it has no Abbe number.", "Sunlight (AM1.5G) offers 61.1 mA/cm² above the band gap of 0.67 eV, of which a film 500 nm thick on a mirror, with no reflection at its front, absorbs 49.8 by direct transitions. With only the radiative loss of a perfect absorber with that gap, a film's efficiency would be 18.1%.", "The onsets share the error of HSE06's gap. In our tests on 27 semiconductors to which it gave under 1 eV, HSE06 missed the measured gap by 0.2 eV on average.", "The remaining notes are on the crystal's structure and ground state.", "At its size, the gap in r²SCAN is typically 20 to 40% too narrow, by our tests, and can be under half the real one."]}, "run_times": {"this_property": ["HSE06 single point with band energies (8 atoms, 64 k-points, bands at 2 k-points): 41 s on 16 vCPUs (Intel Xeon).", "r²SCAN single point with independent-particle optics (8 atoms, 120 k-points, 60-point k-mesh for the optics, 96 bands, k·p interpolation between the k-points): 73 s on 4 vCPUs (Intel Xeon).", "r²SCAN single point with independent-particle optics (8 atoms, 120 k-points, 1 k-point for the optics, 15 empty bands): 43 s on 4 vCPUs (Intel Xeon).", "Together these used 19 vCPU-minutes."]}}